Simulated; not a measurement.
{"title": "Re dissolved in Ni₂Al₃", "series": ["Guests in Ni₂Al₃, on the Al site", "Guests in Ni₂Al₃, on the Ni site", "Re in intermetallic compounds, on a host atom's site"], "method": "Plane-wave PAW DFT in our DFT code, in a neutral periodic cell of the ideal crystal, of fixed size, at 0 K, with no zero-point energy or spin–orbit coupling. The learned potential PET-MAD-S 1.6 proposed starting structures, and gives none of the values. r²SCAN relaxed them with quicker settings: a 2×2×2 k-mesh, a smearing of 0.2 eV, coarser grids, larger cores for a host's late metals, and plane waves that fade out around 390 eV. r²SCAN's energies are single points at those structures, on a 6×6×6 mesh (interpolated from a coarser one) with that cutoff at 510 eV and a search for lower electronic and magnetic states, and are extrapolated from a smearing of 0.1 eV to none. PBEsol, RPBE and optB86b-vdW gave single points on the coarse mesh, with spin only where r²SCAN has moments and with those structures stretched to each one's own lattice, and take r²SCAN's correction for the mesh.", "definitions": "A solution energy is that of putting one guest atom in the crystal, and is positive where that costs energy. The guest comes from hexagonal close-packed Re. A removed host atom goes to a reservoir at either of two limits. Each is where the host meets that pure element (face-centred cubic Ni; face-centred cubic Al) or, if that comes first, where the other element's vacancies cost nothing. Each method has its own limits, which are named as in r²SCAN. These are outer bounds, which ignore antisites, the host's other compounds and any that the guest would form. A relaxation volume is by how much the defect would swell the crystal at a fixed shape (which the bulk modulus also assumes), from the cell's pressure. The strain energy is roughly what that swelling would take off the solution energy, and hasn't been taken off. A route's highest saddle includes the making of any vacancy, and so is its activation energy in equilibrium, along its easiest direction. Routes and sites that aren't listed aren't compared, and may be lower.", "known_errors": "These solution energies haven't been checked against measurements. In compounds, activation energies were on average 51% off the measured ones, and 9 of 10 were too high. That misses our mark for the values. In tests, a final mesh 1.6 times as dense moved 9 solution energies by 0.03 eV on average (0.9% of their size, and 0.06 eV at most). Cells of twice the size moved 15 solution energies by 0.05 eV on average (1.4% of their size, and 0.19 eV at most). VASP in our DFT code's place moved 9 solution energies by 0.01 eV on average (0.3% of their size, and 0.03 eV at most).", "doubts": ["Some of these results are doubtful; see the notes after them."], "host": {"name": "Ni₂Al₃", "structure": "Ni₂Al₃ type", "space_group": "P-3m1 (164)", "r²SCAN lattice constants, Å": [4.005, 4.005, 4.869], "r²SCAN bulk modulus, GPa": 145, "supercell": "90 sites, at least 11.96 Å from their images", "formation energy, eV per atom": {"r²SCAN": -0.64, "PBEsol": -0.62, "RPBE": -0.6, "optB86b-vdW": -0.62}, "r²SCAN mean Bader charges, e": {"Ni": -2.75, "Al": 1.83}, "r²SCAN chemical potentials, in eV from the pure elements'": {"Ni-rich": {"Ni": 0.0, "Al": -1.06}, "Al-rich": {"Ni": -1.6, "Al": 0.0}}}, "sites": {"on the Ni site": {"solution energy, eV": {"against pure Ni": {"r²SCAN": 2.37, "PBEsol": 2.45, "RPBE": 2.17, "optB86b-vdW": 2.31}, "Ni-rich": {"r²SCAN": 2.37, "PBEsol": 2.45, "RPBE": 2.17, "optB86b-vdW": 2.31}, "Al-rich": {"r²SCAN": 0.77, "PBEsol": 0.89, "RPBE": 0.68, "optB86b-vdW": 0.77}}, "agreement": "r²SCAN, PBEsol, RPBE and optB86b-vdW put its value against pure Ni from 2.17 to 2.45 eV, a spread of 12% of r²SCAN's value.", "in r²SCAN": {"guest's nearest atoms' distances, Å": {"Al": [2.48, 2.49, 2.49, 2.49, 2.49, 2.56, 2.56, 2.56], "Ni": [2.74, 2.74, 2.74]}, "guest's Bader charge, e": -4.57, "guest's Bader volume, Å³": 35.3, "guest's moment, μB": 0.0, "relaxation volume, Å³": 9.7, "those distances in the perfect crystal, Å": {"Al": [2.42, 2.42, 2.42, 2.42, 2.44, 2.52, 2.52, 2.52], "Ni": [2.72, 2.72, 2.72]}, "guest's distance from the site, Å": 0.01, "largest move of a host atom, Å": 0.08, "strain energy of the fixed cell, eV": 0.04, "atoms around the guest (x y z from it, Å)": "Al 0.00 0.00 2.48; Al -2.06 1.19 -0.71; Al 0.00 -2.38 -0.71; Al 2.06 1.19 -0.71; Al 0.00 0.00 -2.49; Al -2.03 -1.17 1.04; Al 2.03 -1.17 1.04; Al 0.00 2.34 1.04; Ni 0.00 2.33 -1.43; Ni 2.02 -1.17 -1.43; Ni -2.02 -1.17 -1.43"}}, "on the Al site": {"solution energy, eV": {"against pure Al": {"r²SCAN": 2.61, "PBEsol": 2.59, "RPBE": 2.46, "optB86b-vdW": 2.58}, "Ni-rich": {"r²SCAN": 1.54, "PBEsol": 1.55, "RPBE": 1.47, "optB86b-vdW": 1.56}, "Al-rich": {"r²SCAN": 2.61, "PBEsol": 2.59, "RPBE": 2.46, "optB86b-vdW": 2.58}}, "agreement": "r²SCAN, PBEsol, RPBE and optB86b-vdW put its value against pure Al from 2.46 to 2.61 eV, a spread of 6% of r²SCAN's value.", "in r²SCAN": {"guest's nearest atoms' distances, Å": {"Ni": [2.41, 2.46, 2.46, 2.46, 2.48], "Al": [2.72, 2.72, 2.73, 2.87, 2.87, 2.87]}, "guest's Bader charge, e": -0.7, "guest's Bader volume, Å³": 21.8, "guest's moment, μB": 0.4, "relaxation volume, Å³": 1.3, "those distances in the perfect crystal, Å": {"Ni": [2.42, 2.44, 2.52, 2.52, 2.52], "Al": [2.73, 2.73, 2.73, 2.88, 2.88, 2.88]}, "guest's distance from the site, Å": 0.01, "largest move of a host atom, Å": 0.06, "strain energy of the fixed cell, eV": 0.0, "atoms around the guest (x y z from it, Å)": "Ni 0.00 0.00 2.41; Ni -1.95 1.13 -0.98; Ni 1.95 1.13 -0.98; Ni 0.00 -2.26 -0.98; Ni 0.00 0.00 -2.48; Al -2.00 1.15 1.45; Al 2.00 1.15 1.45; Al 0.00 -2.31 1.45; Al 0.00 2.32 -1.68; Al -2.01 -1.16 -1.68; Al 2.01 -1.16 -1.68", "each Wyckoff site's energy over the lowest, with the quicker settings, eV": [["1a", 0.55], ["2d", 0.0]]}}}, "compared": {"Ni-rich": {"lowest of these sites": {"r²SCAN": "Al site", "PBEsol": "Al site", "RPBE": "Al site", "optB86b-vdW": "Al site"}, "each route's highest saddle over the guest on its lowest site, eV": {"by Ni vacancies": {"r²SCAN": 5.2, "PBEsol": 5.11, "RPBE": 4.8, "optB86b-vdW": 4.91}, "by Al vacancies": {"r²SCAN": 3.26, "PBEsol": 3.15, "RPBE": 2.82, "optB86b-vdW": 2.94}}, "lowest of these routes": {"r²SCAN": "by Al vacancies", "PBEsol": "by Al vacancies", "RPBE": "by Al vacancies", "optB86b-vdW": "by Al vacancies"}}, "Al-rich": {"lowest of these sites": {"r²SCAN": "Ni site", "PBEsol": "Ni site", "RPBE": "Ni site", "optB86b-vdW": "Ni site"}, "each route's highest saddle over the guest on its lowest site, eV": {"by Ni vacancies": {"r²SCAN": 2.78, "PBEsol": 2.66, "RPBE": 2.62, "optB86b-vdW": 2.62}, "by Al vacancies": {"r²SCAN": 6.16, "PBEsol": 5.88, "RPBE": 5.59, "optB86b-vdW": 5.79}}, "lowest of these routes": {"r²SCAN": "by Ni vacancies", "PBEsol": "by Ni vacancies", "RPBE": "by Ni vacancies", "optB86b-vdW": "by Ni vacancies"}}}, "notes_on_the_results": {"doubts": ["The route by Ni vacancies has doubts, which its own record lists.", "The route by Al vacancies has doubts, which its own record lists."]}, "run_times": ["r²SCAN relaxation of the perfect supercell, in our DFT code (90 atoms): 26 s on 16 vCPUs (AMD EPYC).", "r²SCAN single points at the full cutoff, on the fine mesh with a search for lower electronic states, and on the coarse mesh, in our DFT code, 3 runs (90 atoms): 25 to 31 s each on one H100.", "single points in PBEsol, RPBE, optB86b-vdW, in our DFT code, 3 runs (90 atoms): 9 to 20 s each on one H100.", "relaxations of a reference crystal or molecule in each functional, in our DFT code, 8 runs (1 to 5 atoms): 6 to 34 s each on 8 vCPUs (AMD EPYC, Intel Xeon).", "a search for single sites' forms with the learned potential PET-MAD-S 1.6, which only proposes structures, 2 runs (90 atoms): 69 to 131 s each on 4 vCPUs (AMD EPYC).", "r²SCAN relaxations of one site, in our DFT code, 2 runs (90 atoms): 82 to 390 s each on 8 vCPUs (AMD EPYC 9755)."]}